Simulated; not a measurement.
{"formula": "MnPd2Cu", "space_group": "P4/mmm", "property": "magnetic moments under pressure", "method": {"name": "r²SCAN, from cells of slightly less and more volume with the shape and atoms relaxed, at 0 K", "program": "dft", "known_error": "In our tests of r²SCAN on three strongly magnetic metals, the net moment's fall with pressure was within 12% of the measured one in two of them, but three times too small in YFe₂, and in 29 crystals whose d ln m/d ln V was 1 or more, another meta-GGA found no magnetic order in half, and typically differed by a factor of two in the rest."}, "notes": ["The remaining notes are on the crystal's structure and ground state.", "r²SCAN can give a metal moments that are too large, or that the real one lacks, and can choose the wrong order."], "values": {"log_moment_slope_with_log_volume": 0.16, "hydrostatic_bulk_modulus_GPa": 156}, "structure": {"cell": {"a": 4.002, "c": 3.5}, "sites": [["Mn", "1a", 0, 0, 0], ["Pd", "2e", 0, 0.5, 0.5], ["Cu", "1c", 0.5, 0.5, 0]], "relaxed_in": "r²SCAN", "starting_structure": "a calculated one from the Open Quantum Materials Database"}, "ground_state": {"method": "r²SCAN", "program": "dft", "energy_above_hull_meV_per_atom": 0, "magnetic_order": "ferromagnetic"}, "notes_on_the_results": {"notes": ["With 2% less and more volume (steps of 0.02 in ln V), and the shape and atoms relaxed, in the same magnetic order, the pressure changes by +3.28 and −2.96 GPa, which is a bulk modulus of 156 GPa. Each 1% of volume changes a by 0.37% and c by 0.26%.", "The integral of the spin density's size, which is 1.22 μB per atom, changes by −0.32% when squeezed and by +0.31% when stretched, so d ln m/d ln V is 0.16. The net moment changes by −0.018 and +0.017 μB per formula unit."]}, "run_times": {"this_property": ["r²SCAN relaxation in a fixed cell, 5 runs (4 atoms, 3,744 k-points, spin-polarised, 1 step): 11 to 13 s each on 16 vCPUs (AMD EPYC), summing to 62 s."]}}